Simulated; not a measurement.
{"material": "amorphous Si₀.₆Dy₀.₄O₁.₅₄N₀.₁₇ on GaN", "family": "amorphous insulators on GaN and silicon carbide", "design": {"channel": "GaN", "host": "Si", "guest": "Dy", "share": 0.4, "nitrogen": 0.1}, "what": "one cell of amorphous Si₀.₆Dy₀.₄O₁.₅₄N₀.₁₇", "formula": "Dy16N6O63Si24", "method": "Quenched from the melt with the learned potential PET-MAD, which also gave the vibrations, and relaxed with its cell in r²SCAN (our DFT code). The gap with vibrations is from one snapshot, so its difference from the gap at rest is noisy. A gap is at Γ. It passes over one filled level for every 20 anions, and up to as many empty ones that are spread over fewer than ten atoms. The optical permittivity is from r²SCAN in VASP.", "check_against_measurements": {"summary": "Barriers for holes were compared with 18 photoemission values from three groups, mostly of simple oxides on GaN. A change of insulator within one group's values was 0.63 eV off, against 1.03 eV for predicting no change, but among the metal oxides alone it was hardly better than predicting no change. Barriers for electrons failed the same check (1.6 eV off, no better than no change), and oxynitrides, the interface's own dipole and the other properties are unchecked.", "properties": {"barrier for holes": {"bar": "missed, with an error in a change of 0.63 eV, where 0.5 was allowed and predicting no change gives 1.03", "least_change_taken_as_resolved": "0.65 eV"}}, "failed": {"barrier for electrons": "an error in a change of 1.63 eV, against a bar of 0.50 and 1.60 for predicting no change"}}, "known_limit": "Against 12 measured cases on GaN and SiC, ten of this method's conduction edges were within about 0.8 eV, as often high as low. MgO's was about 3 eV too low, and that of an oxide of Al and Ti 1.5 eV too high. So a change in the barrier for electrons between insulators was no better than predicting none. Where our DFT code holds a lanthanide's 4f shell in the core, it uses pslibrary's PAW files with an added f projector. That projector was set by agreement with VASP, so a repeat in VASP isn't wholly independent.", "caveats": ["The learned potential treated Dy as Y. DFT has Dy with its 4f shell in the core, so the edges leave out any 4f levels.", "By our own rule, a cell is partly crystallised if its cations' strongest Bragg peak is over half a perfect crystal's. Glassy ones have 0.15 to 0.4 of it, and some lie between.", "The hybrid's gaps of these glasses can miss those of real films by about 2 eV either way. Silica's is 9.9 eV against a measured 8.9 (Afanas'ev and Stesmans, 2000), and MgO's barriers on GaN are 2.3 eV for holes and 0.1 for electrons, against a measured 1.2 and 2.8 (Supardan and colleagues, 2019)."], "quench_ps": 13.8, "partly_crystallised": false, "density_g_cm3": 4.834, "optical_permittivity_zz": 2.951, "gap_ev": {"r2scan": 4.576, "hse06": 5.54, "dielectric_dependent_pbe0": 7.087, "dielectric_dependent_pbe0_with_vibrations": 7.048}, "cations": {"Dy": {"anions_around": 6.875, "median_bond_angstrom": 2.35}, "Si": {"anions_around": 4.0, "median_bond_angstrom": 1.639}}, "largest_force_left_ev_angstrom": 0.031, "structure_from_learned_potential": {"lattice_angstrom": [[11.499, 0.0, 0.0], [0.0, 11.499, 0.0], [0.0, 0.0, 11.499]], "sites_fractional": [["Si", 0.0735, 0.0906, 0.7054], ["O", 0.5636, 0.4709, 0.2534], ["N", 0.6914, 0.5034, 0.8083], ["Si", 0.5773, 0.4904, 0.3959], ["Dy", 0.5333, 0.6105, 0.0951], ["Si", 0.1319, 0.7461, 0.7835], ["O", 0.6638, 0.2591, 0.189], ["Si", 0.4471, 0.2416, 0.8217], ["Dy", 0.5213, 0.2185, 0.3301], ["O", 0.0611, 0.7791, 0.475], ["Dy", 0.7021, 0.0659, 0.1272], ["N", 0.1014, 0.625, 0.2873], ["O", 0.8723, 0.6817, 0.3524], ["Dy", 0.9006, 0.8751, 0.6143], ["Dy", 0.3134, 0.9597, 0.7931], ["Dy", 0.7619, 0.6901, 0.8323], ["Si", 0.8894, 0.8192, 0.058], ["O", 0.2032, 0.1949, 0.4131], ["Si", 0.5994, 0.4487, 0.9089], ["O", 0.8202, 0.4232, 0.6198], ["O", 0.8515, 0.701, 0.9909], ["O", 0.2114, 0.3972, 0.5138], ["O", 0.9934, 0.4422, 0.0927], ["Si", 0.2507, 0.8339, 0.0166], ["O", 0.0019, 0.7791, 0.7461], ["O", 0.999, 0.7733, 0.1334], ["Dy", 0.5505, 0.0272, 0.6285], ["O", 0.3847, 0.8679, 0.9731], ["O", 0.7941, 0.435, 0.2502], ["O", 0.5768, 0.9874, 0.9978], ["N", 0.7927, 0.8768, 0.1574], ["O", 0.5493, 0.3151, 0.8839], ["O", 0.2164, 0.9511, 0.0923], ["O", 0.7837, 0.7345, 0.5653], ["Si", 0.8091, 0.435, 0.7567], ["O", 0.6914, 0.5667, 0.4335], ["O", 0.3275, 0.4632, 0.0767], ["O", 0.4831, 0.5362, 0.9137], ["O", 0.0904, 0.0142, 0.2902], ["Dy", 0.3025, 0.4816, 0.8899], ["O", 0.0682, 0.4183, 0.6838], ["O", 0.9162, 0.5257, 0.8074], ["N", 0.1563, 0.6053, 0.8126], ["Si", 0.0588, 0.3464, 0.0206], ["Si", 0.864, 0.9865, 0.8648], ["O", 0.5139, 0.0729, 0.4545], ["O", 0.4106, 0.7973, 0.4456], ["Si", 0.2155, 0.692, 0.2282], ["O", 0.9995, 0.339, 0.4583], ["Dy", 0.5135, 0.9299, 0.3338], ["O", 0.5995, 0.755, 0.934], ["O", 0.1066, 0.407, 0.8989], ["Dy", 0.977, 0.8427, 0.307], ["O", 0.5523, 0.8054, 0.1811], ["O", 0.7042, 0.0296, 0.324], ["Si", 0.7579, 0.6929, 0.4347], ["O", 0.7109, 0.6508, 0.1737], ["O", 0.0692, 0.9882, 0.6024], ["O", 0.3393, 0.0098, 0.612], ["O", 0.7919, 0.8944, 0.7886], ["O", 0.3983, 0.1339, 0.8998], ["O", 0.9784, 0.236, 0.9804], ["Dy", 0.8091, 0.3738, 0.4444], ["O", 0.2462, 0.6578, 0.4768], ["O", 0.2004, 0.8269, 0.2838], ["O", 0.187, 0.0915, 0.7857], ["O", 0.1751, 0.2923, 0.0823], ["O", 0.245, 0.3911, 0.2814], ["Si", 0.8921, 0.1972, 0.8768], ["Si", 0.2866, 0.352, 0.1508], ["Si", 0.074, 0.4206, 0.5444], ["Si", 0.6781, 0.3993, 0.1753], ["O", 0.506, 0.9143, 0.7879], ["O", 0.094, 0.2009, 0.6208], ["Dy", 0.9039, 0.5808, 0.1741], ["Si", 0.1055, 0.648, 0.4328], ["O", 0.7308, 0.0033, 0.5642], ["Dy", 0.3994, 0.0799, 0.0818], ["O", 0.5328, 0.0689, 0.2022], ["Dy", 0.298, 0.2095, 0.6127], ["O", 0.7971, 0.1005, 0.9339], ["O", 0.1747, 0.8317, 0.9], ["O", 0.3836, 0.2508, 0.1696], ["Dy", 0.0278, 0.1411, 0.4472], ["Si", 0.2611, 0.322, 0.4014], ["O", 0.3396, 0.3276, 0.7822], ["Si", 0.3742, 0.6649, 0.4124], ["O", 0.9018, 0.9699, 0.4323], ["N", 0.6516, 0.458, 0.0459], ["O", 0.347, 0.6518, 0.2723], ["O", 0.2316, 0.8047, 0.6972], ["O", 0.6785, 0.7895, 0.3606], ["O", 0.83, 0.1803, 0.4419], ["O", 0.613, 0.3618, 0.4378], ["Si", 0.6897, 0.7833, 0.2116], ["O", 0.465, 0.5626, 0.4439], ["O", 0.485, 0.1872, 0.6965], ["O", 0.0398, 0.5541, 0.5113], ["Si", 0.78, 0.0473, 0.4389], ["Si", 0.5342, 0.8779, 0.9228], ["Dy", 0.2343, 0.8708, 0.5253], ["O", 0.8341, 0.3065, 0.8162], ["O", 0.3332, 0.0086, 0.272], ["O", 0.2431, 0.7145, 0.089], ["Si", 0.0563, 0.4994, 0.7983], ["O", 0.931, 0.9222, 0.9698], ["N", 0.9468, 0.0867, 0.7865], ["O", 0.3905, 0.2969, 0.4473], ["Si", 0.2083, 0.9623, 0.2379]]}, "structure_after_r2scan": {"lattice_angstrom": [[11.375, 0.115, 0.059], [0.115, 11.422, -0.144], [0.059, -0.144, 11.547]], "sites_fractional": [["Si", 0.0772, 0.0854, 0.7122], ["O", 0.5656, 0.4717, 0.2534], ["N", 0.6877, 0.5096, 0.8089], ["Si", 0.5797, 0.4908, 0.3952], ["Dy", 0.53, 0.6147, 0.1001], ["Si", 0.1287, 0.7431, 0.7878], ["O", 0.6683, 0.2589, 0.1846], ["Si", 0.4486, 0.2376, 0.8199], ["Dy", 0.5312, 0.217, 0.3295], ["O", 0.0552, 0.7801, 0.4768], ["Dy", 0.7036, 0.0655, 0.1262], ["N", 0.099, 0.6306, 0.2832], ["O", 0.8719, 0.6843, 0.3484], ["Dy", 0.8992, 0.8778, 0.6141], ["Dy", 0.3114, 0.9542, 0.7991], ["Dy", 0.7726, 0.6911, 0.8382], ["Si", 0.8947, 0.8259, 0.0606], ["O", 0.2121, 0.1955, 0.4155], ["Si", 0.5979, 0.4531, 0.9097], ["O", 0.8204, 0.4311, 0.6169], ["O", 0.8621, 0.7011, 0.9992], ["O", 0.2154, 0.4064, 0.5071], ["O", 0.9967, 0.441, 0.0886], ["Si", 0.2512, 0.8304, 0.0191], ["O", 0.9963, 0.7782, 0.7516], ["O", 0.0142, 0.7963, 0.1279], ["Dy", 0.5519, 0.0122, 0.6327], ["O", 0.3867, 0.8634, 0.9742], ["O", 0.7982, 0.4358, 0.2459], ["O", 0.5778, 0.9852, 0.9982], ["N", 0.7947, 0.8772, 0.1648], ["O", 0.5443, 0.3205, 0.8824], ["O", 0.2183, 0.95, 0.0961], ["O", 0.7821, 0.7406, 0.5619], ["Si", 0.8054, 0.4383, 0.7532], ["O", 0.6922, 0.5706, 0.4312], ["O", 0.3165, 0.4553, 0.0708], ["O", 0.4798, 0.5427, 0.9218], ["O", 0.0912, 0.0168, 0.2969], ["Dy", 0.3047, 0.477, 0.8856], ["O", 0.0684, 0.4195, 0.6797], ["O", 0.9142, 0.5251, 0.8093], ["N", 0.1543, 0.6017, 0.8158], ["Si", 0.0581, 0.3401, 0.0137], ["Si", 0.8537, 0.9901, 0.8596], ["O", 0.4942, 0.0805, 0.4661], ["O", 0.4092, 0.7976, 0.4467], ["Si", 0.2184, 0.691, 0.2272], ["O", 0.0065, 0.3334, 0.4626], ["Dy", 0.5077, 0.9354, 0.3379], ["O", 0.6077, 0.7522, 0.9397], ["O", 0.1064, 0.3986, 0.893], ["Dy", 0.9783, 0.8447, 0.3068], ["O", 0.55, 0.8097, 0.1836], ["O", 0.6951, 0.0489, 0.3336], ["Si", 0.757, 0.6976, 0.4323], ["O", 0.7095, 0.6517, 0.1743], ["O", 0.0704, 0.9848, 0.6034], ["O", 0.3361, 0.0043, 0.621], ["O", 0.7829, 0.8953, 0.7846], ["O", 0.3995, 0.1325, 0.8985], ["O", 0.9694, 0.236, 0.9738], ["Dy", 0.8168, 0.3795, 0.4413], ["O", 0.2425, 0.6577, 0.4741], ["O", 0.2053, 0.8271, 0.2862], ["O", 0.1673, 0.0671, 0.8136], ["O", 0.172, 0.2791, 0.0759], ["O", 0.233, 0.3863, 0.2749], ["Si", 0.8831, 0.199, 0.8698], ["Si", 0.2805, 0.3449, 0.1452], ["Si", 0.0774, 0.4241, 0.5423], ["Si", 0.6809, 0.4, 0.1719], ["O", 0.5085, 0.9047, 0.79], ["O", 0.1182, 0.1916, 0.6311], ["Dy", 0.9035, 0.5814, 0.1702], ["Si", 0.1007, 0.6486, 0.4293], ["O", 0.7301, 0.0103, 0.5655], ["Dy", 0.3993, 0.0759, 0.0805], ["O", 0.5338, 0.067, 0.2018], ["Dy", 0.3244, 0.2012, 0.5914], ["O", 0.7846, 0.1074, 0.9265], ["O", 0.1741, 0.8255, 0.9047], ["O", 0.3843, 0.2484, 0.1666], ["Dy", 0.0359, 0.1386, 0.4582], ["Si", 0.2615, 0.3253, 0.3951], ["O", 0.3404, 0.3204, 0.7724], ["Si", 0.3736, 0.6644, 0.4126], ["O", 0.9004, 0.973, 0.4326], ["N", 0.6529, 0.4591, 0.045], ["O", 0.3504, 0.6468, 0.2723], ["O", 0.2279, 0.7994, 0.7003], ["O", 0.675, 0.7954, 0.3617], ["O", 0.836, 0.1867, 0.45], ["O", 0.6208, 0.3629, 0.4354], ["Si", 0.6887, 0.7858, 0.2134], ["O", 0.4648, 0.562, 0.4474], ["O", 0.4985, 0.1787, 0.6985], ["O", 0.0332, 0.554, 0.5041], ["Si", 0.7806, 0.0567, 0.443], ["Si", 0.5364, 0.873, 0.924], ["Dy", 0.2294, 0.8666, 0.5319], ["O", 0.8276, 0.3085, 0.8081], ["O", 0.335, 0.01, 0.2721], ["O", 0.252, 0.7109, 0.09], ["Si", 0.0561, 0.4956, 0.7988], ["O", 0.9156, 0.9289, 0.9682], ["N", 0.9368, 0.0862, 0.7775], ["O", 0.396, 0.3082, 0.4331], ["Si", 0.2098, 0.9625, 0.241]]}, "run_times": ["r²SCAN and HSE06 on the channel's crystal in our DFT code (4 atoms): 11 s on 16 vCPUs (Intel Xeon).", "melt, quench and vibrations of the glass with PET-MAD, 6 runs (109 atoms): 2,090 to 2,168 s each on 4 vCPUs (AMD EPYC).", "r²SCAN relaxation of the glass in our DFT code, 6 runs (109 atoms): 207 to 809 s each on 16 vCPUs (AMD EPYC, Intel Xeon).", "levels of the glass in our DFT code, once with HSE06 and twice with dielectric-dependent PBE0, 6 runs (109 atoms): 209 to 1,021 s each on 16 vCPUs (AMD EPYC, Intel Xeon).", "melt and quench of the insulator on the channel with PET-MAD, 10 runs (293 atoms): 909 to 2,349 s each on 16 vCPUs (AMD EPYC, Intel Xeon).", "r²SCAN relaxation of the stack in our DFT code, 10 runs (383 atoms): 430 to 835 s each on 16 vCPUs (AMD EPYC, Intel Xeon)."]}